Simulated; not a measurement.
{"formula": "UFeGa5", "space_group": "P4/mmm", "property": "orbital make-up of the electronic states", "method": {"name": "r²SCAN, with Löwdin's projections of the states", "program": "our DFT code", "known_error": "In our tests on 61 crystals, our DFT code and VASP agreed within 0.05 eV on a centre and 1 point on a share nine times in ten, but another choice of orbitals often changes a share by 10 to 60% of itself, and typically moves a centre by 0.1 eV, or by 0.3 for an early metal's d and 0.7 for a metal's p."}, "notes": ["Our DFT code projects the states on free atoms' orbitals, made orthogonal by Löwdin's method, and our own script averages over energy, so counts and shares are approximate.", "A shell's centre is the mean energy of the middle 80% of its filled states, over all its element's atoms, and its marks are the means around their 10% and 90% points. Its count includes its share of the bonds, so a formally empty shell has one too.", "Energies are from the Fermi level, and states are counted down to −12 eV, or −17 for U 6d, Ga 4s and Ga 4p. A shell may have gaps between its marks, so its centre is a mean and needn't be a level. Weight in a distant band can pull a mark far out, and the centre too.", "In reality the 5f states of U are much changed by spin–orbit coupling and by correlation, which are left out, so their figures are only a rough guide.", "Densities of states are of both spins, and are converged to about 5%, except beside narrow peaks and in dips. Those at the Fermi level are averaged over about 0.1 eV, so beside a steep edge they take in its tail.", "The rest of the states lies in shells that aren't named, such as most elements' outer s, or in no orbital, as between the atoms. Most metals' empty p shells aren't projected on, so their neighbours' counts and shares take in part of that weight.", "The d shell of U is wide enough to take in part of the neighbours' states, so its weight in the filled states and at the Fermi level can be too high.", "The remaining notes are on the crystal's structure and ground state.", "A partly filled 5f shell has several states in r²SCAN, and a calculation can end in one that is up to 0.1 eV per atom above the lowest, with another gap and another ranking of the magnetic orders. In our tests, r²SCAN's volumes for metals with moments on uranium ran from 4% too small to 7% too large.", "DFT can miss strong correlation in the 5f bands of uranium, so the real states at the Fermi level may be quite different.", "r²SCAN can give a metal moments that are too large, or that the real one lacks, and can choose the wrong order."], "caution": "The crystal's structure or ground state is in some doubt; see the notes after the results.", "structure": {"cell": {"a": 4.249, "c": 6.833}, "sites": [["U", "1a", 0, 0, 0], ["Fe", "1b", 0, 0, 0.5], ["Ga", "1c", 0.5, 0.5, 0], ["Ga", "4i", 0, 0.5, 0.3086]], "relaxed_in": "r²SCAN", "starting_structure": "a calculated one from the Materials Project"}, "values": {"filled_shells": {"U 6d": {"electrons_per_atom": 3.2, "centre_eV": -3.26, "lower_mark_eV": -7.3, "upper_mark_eV": -0.9}, "U 5f": {"electrons_per_atom": 2.9, "centre_eV": -0.84, "lower_mark_eV": -2.1, "upper_mark_eV": -0.4}, "Fe 3d": {"electrons_per_atom": 6.8, "centre_eV": -2.4, "lower_mark_eV": -4.1, "upper_mark_eV": -0.7}, "Ga 4s": {"electrons_per_atom": 1.0, "centre_eV": -6.28, "lower_mark_eV": -9.2, "upper_mark_eV": -2.8}, "Ga 4p": {"electrons_per_atom": 1.9, "centre_eV": -3.29, "lower_mark_eV": -7.9, "upper_mark_eV": -0.9}}, "states_at_the_fermi_level_per_eV_per_atom": 0.46, "mean_states_per_eV_per_atom_in_ranges_from_the_fermi_level": {"−1.5 to 0 eV": 0.71, "−0.3 to 0 eV": 0.43, "0 to 0.3 eV": 0.51, "0 to 1.5 eV": 0.78}, "shares_at_the_fermi_level_percent": {"Fe 3d": 31, "U 5f": 28, "Ga 4p": 26, "U 6d": 8, "Ga 4s": 4, "the rest": 4}, "states_at_the_fermi_level_per_eV_per_atom_of_its_element": {"U 6d": 0.25, "U 5f": 0.92, "Fe 3d": 0.98, "Ga 4s": 0.025, "Ga 4p": 0.17}}, "ground_state": {"method": "r²SCAN", "program": "our DFT code", "energy_above_hull_meV_per_atom": 0, "magnetic_order": "antiferromagnetic", "kind_of_order_is_decided_in_this_method": false}, "notes_on_the_results": {"notes": ["Within 1.5 eV of the Fermi level the density of states, per eV and atom and averaged over about 0.1 eV, is highest (1.51) at +1.35 eV. Within 1.5 eV of the Fermi level it is lowest (0.40) at −0.10 eV.", "The remaining notes are on the crystal's structure and ground state.", "The ground state's moments on uranium are the spins alone, without the orbital moments that spin–orbit coupling brings. The real moments on uranium, and their order, may be quite different, and in many such metals they vanish.", "Its orders lie further apart than couplings of spins could put them, mostly by their fillings of the 5f orbitals, so the order is in doubt."]}, "run_times": {"this_property": ["Our DFT code, r²SCAN single point with density of states (14 atoms, 180 k-points, 1,210-point k-mesh for the density of states, spin-polarised): 75 s on 16 vCPUs (AMD EPYC)."]}}